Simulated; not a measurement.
{"formula": "SrAl2As2", "space_group": "P2/m", "property": "spin–orbit splittings at the band edges", "method": {"name": "r²SCAN with spin–orbit coupling", "program": "dft", "known_error": "In our tests on 11 semiconductors with no atom heavier than tellurium, r²SCAN's split-off energies were typically 5% under the measured ones (in Carrier and Wei, arXiv:cond-mat/0403409), while its gaps are usually too narrow, and its spin splittings have had only one test against measurement (Sakano et al., arXiv:1205.3005)."}, "notes": ["The bands, and so the gap, were made self-consistent with spin–orbit coupling, with no atom moved.", "The crystal has an inversion, which with time reversal keeps every level twofold, so no band's spins are split.", "Coordinates of k are in the reciprocal axes of the conventional cell."], "values": {"r²SCAN_gap_without_the_coupling_eV": 0.78, "r²SCAN_gap_with_the_coupling_eV": 0.78, "valence_top_at": "zone-boundary point k = (0.5, 0, −0.5)", "conduction_bottom_at": "Γ", "valence_spin_splitting_meV": 0, "valence_spin_splitting_coefficient_α_eV_Å": 0, "conduction_spin_splitting_meV": 0, "conduction_spin_splitting_coefficient_α_eV_Å": 0}, "structure": {"cell": {"a": 9.741, "b": 4.044, "c": 12.623, "beta": 96.69}, "sites": [["Sr", "1a", 0, 0, 0], ["Sr", "1g", 0.5, 0, 0.5], ["Sr", "2n", 0.1953, 0.5, 0.2789], ["Al", "2m", 0.1128, 0, 0.5671], ["Al", "2m", 0.3961, 0, 0.0559], ["Al", "2n", 0.1991, 0.5, 0.8272], ["Al", "2n", 0.4028, 0.5, 0.7218], ["As", "2m", 0.0564, 0, 0.7595], ["As", "2m", 0.4416, 0, 0.2563], ["As", "2n", 0.2404, 0.5, 0.0269], ["As", "2n", 0.2629, 0.5, 0.538]], "relaxed_in": "r²SCAN", "starting_structure": "a guess, made by putting other elements into another crystal's structure, and relaxing or resizing it with learned potentials"}, "ground_state": {"method": "r²SCAN", "program": "dft", "energy_above_hull_meV_per_atom": 41, "magnetic_order": "none"}, "notes_on_the_results": {"notes": ["Without the coupling, neither edge is a threefold level that lies clear of the other bands, so no split-off energy is given.", "The remaining notes are on the crystal's structure and ground state.", "At its size, the gap in r²SCAN is typically 20 to 40% too narrow, by our tests, and can be under half the real one."]}, "run_times": {"this_property": ["r²SCAN+SOC single point with band energies (20 atoms, 36 k-points, with a search for the band edges over many further k-points): 51 s on 16 vCPUs (AMD EPYC)."]}}